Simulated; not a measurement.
{"formula": "Ba(ClO4)2·3H2O", "space_group": "P6_3/m", "property": "Seebeck coefficient against doping and temperature", "of": {"carriers": "electrons"}, "method": {"name": "Boltzmann equation at a constant relaxation time, on HSE06's bands with spin–orbit coupling, as our own script fitted them to its levels and r²SCAN's", "program": "The DFT code and BoltzTraP2 26.3.1", "known_error": "In our only tests with gaps over 1 eV in r²SCAN, on three oxides and TiCoSb, whose gaps reach 2.2 eV, it fell short of all 14 measured coefficients, typically by a third. Our checks add no k-points between the lines that a note describes, so a value can occasionally be off by several times what they show, above all where many bands cross near an edge, as in a supercell."}, "notes": ["Each mass is that of one parabolic band with as many electrons and the same conductivity or Seebeck coefficient.", "The values without an axis are for grains of all orientations side by side.", "While one sign of carrier conducts, the coefficient depends on how the relaxation time changes with energy, and not on its length. The second set of values has scattering in proportion to the density of states, which in doped crystals missed measurements by more, nearly always falling short, and sometimes had the wrong sign.", "The highest power factor is sought among the dopings of 10¹⁷ to 10²¹ per cm³ that give the coefficient the carriers' own sign, and leave the Fermi level within 0.5 eV of the gap.", "Doping only moves the Fermi level in the static crystal's bands, which is crude at 10²¹ per cm³. Phonon drag and polarons are left out, and whether the crystal can be so doped or so heated isn't calculated.", "The remaining notes are on the crystal's structure and ground state.", "The gap in r²SCAN is typically 20 to 30% too narrow, by our tests."], "caution": "Some of these results are doubtful; see the notes after them.", "structure": {"cell": {"a": 7.257, "c": 9.651}, "sites": [["Ba", "2b", 0, 0, 0], ["H", "6h", 0.0427, 0.3108, 0.25], ["H", "6h", 0.3991, 0.2004, 0.25], ["Cl", "4f", "1/3", "2/3", 0.0329], ["O", "4f", "1/3", "2/3", 0.6167], ["O", "6h", 0.2541, 0.0831, 0.25], ["O", "12i", 0.1762, 0.718, 0.0833]], "relaxed_in": "r²SCAN", "starting_structure": "a measured one from the Crystallography Open Database"}, "values": {"net_doping_per_cm3": [1e+18, 1e+19, 1e+20, 1e+21], "seebeck_coefficient_microvolt_per_K": {"300 K": [-410, -219, -72, null], "600 K": [-500, -305, -129, null], "900 K": [-554, -357, -172, null]}, "seebeck_coefficient_with_scattering_by_density_of_states_microvolt_per_K": {"300 K": [-365, -177, -46, null], "600 K": [-452, -258, -90, null], "900 K": [-503, -307, -126, null]}, "seebeck_coefficient_by_axis_microvolt_per_K": {"a": {"300 K": [-410, -218, -71, null], "600 K": [-500, -304, -129, null], "900 K": [-553, -356, -171, null]}, "c": {"300 K": [-411, -219, -72, null], "600 K": [-501, -306, -130, null], "900 K": [-555, -358, -173, null]}}, "conductivity_over_relaxation_time_1e18_per_ohm_m_s": {"300 K": [0.053, 0.53, 5.0, null], "600 K": [0.051, 0.51, 4.9, null], "900 K": [0.049, 0.49, 4.8, null]}, "conductivity_over_relaxation_time_by_axis_1e18_per_ohm_m_s": {"a": {"300 K": [0.05, 0.5, 4.8, null], "600 K": [0.049, 0.48, 4.7, null], "900 K": [0.047, 0.47, 4.5, null]}, "c": {"300 K": [0.058, 0.58, 5.6, null], "600 K": [0.056, 0.56, 5.5, null], "900 K": [0.055, 0.54, 5.3, null]}}, "fermi_level_above_the_conduction_band_bottom_eV": {"300 K": [-0.06, 0.01, 0.14, null], "600 K": [-0.17, -0.05, 0.13, null], "900 K": [-0.31, -0.12, 0.1, null]}, "conductivity_mass_in_electron_masses": {"300 K": [0.53, 0.54, 0.56, null], "600 K": [0.55, 0.55, 0.57, null], "900 K": [0.57, 0.57, 0.59, null]}, "seebeck_mass_in_electron_masses": {"300 K": [0.52, 0.52, 0.53, null], "600 K": [0.53, 0.53, 0.53, null], "900 K": [0.53, 0.53, 0.54, null]}, "highest_power_factor_over_relaxation_time_1e10_W_per_m_K2_s": {"300 K": 3.0, "600 K": 8.2, "900 K": 15}, "doping_at_that_power_factor_per_cm3": {"300 K": 3e+19, "600 K": 9e+19, "900 K": 2e+20}, "seebeck_coefficient_at_that_power_factor_microvolt_per_K": {"300 K": -130, "600 K": -137, "900 K": -138}, "gap_of_these_bands_eV": 7.71}, "ground_state": {"method": "r²SCAN", "program": "dft", "energy_above_hull_meV_per_atom": 47, "magnetic_order": "none"}, "notes_on_the_results": {"notes": ["The bands are r²SCAN's, corrected by a fit to HSE06's own levels at 36 k-points. Near the edges the fit misses a point that is left out of it by about 1 meV, on average.", "The bands have a gap of 7.71 eV, against a gap of 6.44 eV in r²SCAN with spin–orbit coupling.", "Within 0.3 eV of their bottom, the conduction bands have minima at Γ (one valley).", "The sums count the calculated bands' states within 1.2 eV of the band edges, with BoltzTraP2's limit on the Fermi function's argument (fd._FD_XMAX) set to 60. For the second set, our script finds the mean squared velocity at each energy in bins of 0.005 meV, on up to eight randomly shifted k-meshes.", "BoltzTraP2 interpolated the bands from 99 k-points that symmetry leaves distinct, and misses further points near the edges by about 1 meV. The crystal's lattice planes lie up to 9.7 Å apart, so each k-point near a band edge was put on a line of 16 across the zone, at right angles to those planes. As a check, the sums were repeated with lines of half as many, and with a Fourier series that is smoother from one line to the next, each time with other random shifts. That changes the given tables of Seebeck coefficients and conductivities by 2% or less, with a coefficient's size taken as at least 86 μV/K and at most 500.", "A null Seebeck coefficient at one doping is where the Fermi level would lie over 0.5 eV beyond the gap, which wasn't calculated."]}, "run_times": {"this_property": ["r²SCAN+SOC single point with band energies, 5 runs (40 atoms, 48 k-points): from 17 s (bands at 4 k-points) to 73 s (bands at 44 k-points) on 16 vCPUs (Intel Xeon), summing to 2.7 min.", "Gaussian-process model of a hybrid's correction to the bands, 3 runs: 2 s each on 4 vCPUs (AMD EPYC), summing to 6 s.", "HSE06+SOC single point with band energies, 5 runs (40 atoms, 18 k-points, bands at 6 k-points, light settings): 2.8 to 6.4 min each on 32 vCPUs (Intel Xeon), summing to 20 min.", "r²SCAN+SOC single point with band energies (40 atoms, 48 k-points, bands at 71 k-points): 3.9 min on 16 vCPUs (Intel Xeon).", "BoltzTraP2, band interpolation and Boltzmann transport, 3 runs (40 atoms, 23 bands): from 14 s (99 irreducible k-points) to 16 s (63 irreducible k-points) on 4 vCPUs (AMD EPYC), summing to 46 s.", "BoltzTraP2, band interpolation and search for valleys (40 atoms, 23 bands, 34 irreducible k-points): 3 s on 4 vCPUs (AMD EPYC).", "Together these used 13 vCPU-hours."]}}